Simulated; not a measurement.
{"material": "amorphous Si₁₇Te₅₆Se₂₇", "family": "infrared chalcogenide glasses", "design": {"base": "Te", "second": "Se", "second_percent": 27, "third": "Si", "third_percent": 17, "fourth": null, "fourth_percent": 0}, "nominal_atomic_percent": {"Se": 27.0, "Si": 17.0, "Te": 56.0}, "method": "One cell of this glass, which learned potentials quenched from the melt and DFT then relaxed. One cell's values scatter about the glass's. The melts were cooled under a load, which was chosen to bring six trial glasses near their measured densities. So fast a quench leaves more disorder than a real glass has, and the composition may really crystallise or unmix. VASP then calculated the cells in r²SCAN+rVV10 at one k-point, without spin. A cell counts as relaxed if no force is over 0.15 eV/Å. A learned potential proposes how the ions follow a strain or a field, and directions in which it slides are pinned. That can leave one cell's modulus a fifth too high. The moduli are Voigt's averages, an upper bound. Neighbours are counted within 0.4 Å of the sum of their covalent radii but not across four-membered rings, and their means are over the atoms. The mean bond length averages each kind of bond's median. The formation energy is from the elements' crystals and molecules, whose runs had their own cutoff and k-meshes, with no correction. The electrons' responses are plain r²SCAN's. The spectrum is of independent electrons on a finer mesh, with the empty bands raised by HSE06's shift. Tauc's line is fitted where α is 100,000 to 400,000 per cm. The index is at 1550 nm, from that spectrum alone. The index leaves out the defects' absorption, below the Tauc gap or under 0.25 eV in r²SCAN. A nearly gapless cell's index can be a fifth from the others'.", "check_against_measurements": {"summary": "Against measurements on chalcogenide films and glasses, this method's mean error, and its root-mean-square error in a change, were: density 3% low and 4% (32 cases, and 1 with no value); Young's modulus 14% low and 20% (32 cases); index 7% high and 11% (18 cases); dielectric constant κ 4% high and 24% (8 cases, and 2 with no value); Tauc gap 22% low and 29% (27 cases). Over amorphous materials of all sorts, they were 1% high and 2% for 50 bond lengths, and 1% high and 13% for 53 coordination numbers. Between like materials the Tauc gap did no better than predicting no change. There were too few cases to judge dielectric constant κ. No formation energy or thermal conductivity was compared.", "properties": {"density": {"bar": "met", "least_change_taken_as_resolved": "10%"}, "Young's modulus": {"bar": "missed, with an error in a change of 20%, against a bar of 13% and 44% for predicting no change", "least_change_taken_as_resolved": "22%"}, "refractive index": {"bar": "missed, with an error in a change of 11%, against a bar of 3.5% and 22% for predicting no change", "least_change_taken_as_resolved": "13%"}, "mean bond length": {"bar": "missed, with an error in a change of 2.7% among films, against a bar of 2% and 22% for predicting no change", "least_change_taken_as_resolved": "4%"}, "mean coordination number": {"bar": "missed, with an error in a change of 13% (15% among films), against a bar of 10% and 69% for predicting no change", "least_change_taken_as_resolved": "17%"}}, "failed": {"Tauc gap, between like materials": "an error in a change of 29%, against a bar of 9% and 24% for predicting no change"}}, "atoms_in_the_cell": {"Se": 27, "Si": 17, "Te": 56}, "density_g_per_cm3": 4.733, "youngs_modulus_gpa": 18.238, "mean_coordination": 2.44, "mean_bond_length_angstrom": 2.552, "formation_energy_ev_per_atom": -0.077, "refractive_index": 3.542, "tauc_gap_ev": 0.829, "bulk_modulus_gpa": 13.792, "shear_modulus_gpa": 7.126, "hse06_gap_between_levels_at_gamma_ev": 0.267, "failures": ["It gave no response to a field. Its gap in r²SCAN is under 0.25 eV, which is too narrow for a finite field."], "structure_from_the_learned_potential": {"cubic_cell_side_angstrom": 15.035, "positions_angstrom": {"Se": [[8.017, 13.089, 7.453], [7.36, 12.109, 12.622], [11.18, 11.793, 13.324], [4.614, 12.09, 0.285], [1.518, 10.945, 6.302], [2.749, 0.855, 11.11], [5.328, 13.278, 10.167], [9.902, 0.019, 12.712], [2.867, 10.498, 9.716], [7.225, 2.719, 12.2], [6.401, 9.636, 2.476], [13.55, 13.23, 6.846], [8.424, 0.489, 9.937], [14.367, 14.07, 11.273], [9.146, 9.118, 14.099], [13.73, 11.24, 3.903], [3.509, 7.759, 7.265], [11.046, 12.931, 9.802], [7.96, 6.482, 11.854], [5.169, 10.937, 6.687], [5.437, 5.46, 9.365], [10.621, 13.552, 4.364], [10.787, 0.789, 7.387], [8.358, 12.458, 0.88], [8.841, 6.405, 8.266], [10.404, 9.182, 10.626], [1.936, 13.8, 8.401]], "Si": [[8.66, 4.358, 11.418], [0.92, 0.054, 9.992], [7.171, 6.896, 9.743], [6.739, 14.448, 8.8], [12.271, 11.862, 8.189], [9.034, 11.399, 14.008], [3.169, 10.058, 7.463], [9.055, 2.024, 13.409], [3.73, 6.996, 9.405], [4.369, 8.971, 10.484], [6.574, 13.044, 14.579], [11.032, 9.542, 12.833], [3.756, 14.761, 9.391], [9.661, 14.22, 8.55], [11.988, 14.626, 5.862], [12.42, 8.503, 9.782], [11.517, 11.438, 4.472]], "Te": [[1.758, 8.053, 0.861], [1.691, 5.164, 14.155], [14.594, 3.521, 12.391], [13.216, 6.595, 11.221], [6.017, 0.444, 14.522], [13.024, 5.013, 8.682], [13.419, 4.828, 1.444], [4.517, 9.102, 12.958], [12.253, 7.404, 7.486], [2.248, 1.885, 5.693], [6.685, 6.773, 5.147], [13.089, 10.698, 1.463], [6.698, 9.351, 9.536], [11.421, 1.972, 0.996], [15.025, 8.145, 5.868], [5.303, 7.217, 2.657], [4.138, 12.622, 4.984], [3.053, 4.492, 5.82], [0.614, 4.816, 3.078], [9.206, 4.065, 2.745], [8.943, 2.058, 4.652], [0.879, 13.815, 3.65], [13.083, 8.39, 13.611], [13.975, 10.479, 9.454], [10.575, 5.921, 4.381], [6.917, 6.617, 0.43], [4.242, 4.179, 2.365], [7.939, 9.922, 4.472], [5.676, 4.179, 0.007], [2.111, 10.252, 2.564], [10.58, 3.986, 13.018], [12.828, 2.239, 10.62], [5.906, 4.224, 5.737], [13.794, 0.201, 2.491], [0.225, 1.289, 13.951], [2.887, 0.666, 3.121], [3.196, 14.265, 0.056], [8.545, 1.409, 0.767], [3.671, 4.881, 12.254], [1.862, 5.556, 10.197], [1.735, 8.964, 13.279], [12.027, 7.062, 2.352], [10.797, 10.427, 6.694], [13.094, 1.564, 4.77], [8.82, 3.91, 8.913], [14.682, 5.334, 5.59], [0.674, 12.86, 0.131], [12.193, 0.305, 13.928], [10.357, 10.061, 2.73], [0.62, 12.142, 12.498], [2.326, 8.074, 4.178], [6.515, 13.515, 3.839], [2.061, 2.814, 0.607], [6.302, 1.275, 4.078], [14.67, 1.725, 8.624], [5.135, 0.998, 7.727]]}}, "structure_relaxed_by_dft": {"cubic_cell_side_angstrom": 15.07, "positions_angstrom": {"Se": [[8.019, 13.125, 7.466], [7.404, 12.258, 12.695], [11.268, 11.873, 13.289], [4.791, 12.106, 0.486], [1.71, 10.99, 6.279], [2.769, 0.81, 11.171], [5.359, 13.323, 10.185], [10.07, 0.016, 12.734], [3.017, 10.617, 9.606], [7.307, 2.64, 12.358], [6.452, 9.653, 1.7], [13.556, 13.156, 6.733], [8.501, 0.435, 9.977], [14.467, 13.96, 11.366], [9.192, 9.216, 14.025], [13.672, 10.952, 3.965], [3.547, 7.81, 7.142], [11.141, 12.932, 9.742], [7.996, 6.441, 12.017], [5.429, 11.004, 6.656], [5.437, 5.525, 9.492], [10.752, 13.557, 4.159], [10.792, 0.721, 7.281], [8.548, 12.593, 0.87], [8.839, 6.29, 8.392], [10.439, 9.24, 10.59], [1.934, 13.865, 8.427]], "Si": [[8.7, 4.316, 11.602], [0.899, 15.062, 10.096], [7.233, 6.882, 9.898], [6.775, 14.497, 8.835], [12.238, 11.826, 8.072], [9.117, 11.512, 14.006], [3.446, 10.112, 7.401], [9.173, 1.957, 13.532], [3.79, 7.102, 9.335], [4.456, 9.049, 10.41], [6.68, 13.152, 14.707], [11.099, 9.636, 12.789], [3.772, 14.795, 9.433], [9.708, 14.221, 8.533], [12.014, 14.584, 5.772], [12.392, 8.457, 9.707], [11.448, 11.376, 4.388]], "Te": [[2.031, 8.419, 1.2], [1.662, 5.391, 14.24], [14.647, 3.726, 12.454], [13.037, 6.473, 11.164], [6.1, 0.517, 14.778], [12.576, 4.83, 8.725], [13.68, 5.227, 1.39], [4.577, 9.192, 12.895], [11.898, 7.311, 7.434], [2.371, 1.848, 5.568], [6.585, 6.94, 5.199], [13.375, 9.712, 1.676], [6.855, 9.359, 9.632], [11.675, 1.954, 0.997], [14.475, 7.719, 6.22], [4.699, 7.313, 2.414], [4.442, 12.882, 5.056], [3.196, 4.41, 5.968], [0.445, 4.522, 3.343], [8.944, 4.227, 2.658], [9.047, 2.206, 4.565], [1.075, 13.858, 3.541], [13.204, 8.478, 13.405], [13.997, 10.362, 9.199], [9.185, 6.312, 4.455], [6.737, 6.941, 0.592], [4.223, 4.453, 2.291], [7.629, 10.087, 3.898], [5.659, 4.292, 15.03], [2.358, 10.228, 3.78], [10.674, 3.972, 13.142], [12.861, 2.383, 10.686], [6.012, 4.323, 6.006], [13.967, 0.196, 2.477], [0.341, 1.343, 13.75], [3.042, 0.618, 2.947], [3.263, 14.18, 0.069], [8.751, 1.358, 0.883], [3.618, 5.083, 12.327], [1.83, 5.846, 10.199], [1.866, 9.11, 13.287], [12.167, 7.288, 2.414], [10.585, 10.553, 6.635], [13.264, 1.467, 4.81], [8.769, 3.827, 9.116], [14.394, 4.937, 5.883], [0.816, 12.758, 0.119], [12.376, 0.327, 13.929], [10.198, 10.002, 2.672], [0.845, 11.957, 12.543], [1.822, 7.518, 4.018], [6.667, 13.727, 3.725], [1.902, 2.897, 0.464], [6.417, 1.393, 4.222], [14.753, 1.744, 8.766], [5.17, 1.049, 7.806]]}}, "run_times": ["melt and quench on a learned NEP in LAMMPS, and an anneal on PET-MAD-S 1.6, 6 runs (100 atoms): 950 to 992 s each on 4 vCPUs (AMD EPYC, Intel Xeon).", "r²SCAN+rVV10 relaxation in VASP, 6 runs (100 atoms): 399 to 1,802 s each on 16 vCPUs (AMD EPYC, Intel Xeon).", "r²SCAN response to a field in VASP (100 atoms): 7,411 s on 16 vCPUs (AMD EPYC).", "r²SCAN+rVV10 force constants in VASP (100 atoms): 712 s on 16 vCPUs (AMD EPYC).", "r²SCAN+rVV10 elastic constants in VASP, 6 runs (100 atoms): 822 to 1,998 s each on 16 vCPUs (AMD EPYC, Intel Xeon).", "HSE06 levels in VASP, 4 runs (100 atoms): 154 to 464 s each on 16 vCPUs (AMD EPYC, Intel Xeon).", "r²SCAN optical spectrum in VASP, 4 runs (100 atoms): 406 to 1,282 s each on 16 vCPUs (AMD EPYC).", "r²SCAN response to a field in VASP, with no result, 3 runs: 55 to 5,116 s each on 16 vCPUs (AMD EPYC)."]}